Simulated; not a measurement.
{"formula": "HgCrBr3", "space_group": "R-3", "property": "refractive index and optical absorption", "method": {"name": "r²SCAN+U+rVV10 by independent particles, moved to HSE06's gap, without excitons, local fields, phonons or spin–orbit coupling", "program": "dft", "known_error": "We have no test on magnets, and in our tests on 54 other crystals with direct gaps over 1.2 eV, it missed the refractive index measured below the gap by 3% on average."}, "notes": ["In a magnet one shift for all transitions is crude, and those within an ion's own shell, which colour many such crystals, are missing. Local fields would lower the index and the absorption most for light polarised perpendicular to its layers. In our tests on four layered semiconductors, that index less the one within the layers was 0.2 to 0.6 too high, so a large birefringence may be half the real one, and a small one many times too small or of the wrong sign. If p, d or f levels of Hg form a band edge, spin–orbit coupling mixes them, which can brighten a weak or forbidden transition, though not one that parity forbids, and can shrink the spread between polarisations.", "HSE06 can hold up moments and open a false gap in a compound that is really a metal, as many with one d electron or a mixed valence are.", "The onsets share the error of HSE06's gap. In our tests on 44 magnetic insulators of 3d metals, HSE06 missed the measured gap, mostly an edge of absorption, by 0.7 eV on average, and was usually too wide.", "Coordinates of k are in the reciprocal axes of the conventional cell.", "The remaining notes are on the crystal's structure and ground state.", "In our tests on five chlorides and bromides, the gap in r²SCAN with a U was up to 1.5 eV too narrow.", "r²SCAN+U+rVV10 can choose the wrong magnetic order, or give one to a crystal that really has none."], "caution": "The crystal's structure or ground state is in some doubt; see the notes after the results.", "values": {"refractive_index_at_long_wavelengths": 2.38, "electronic_permittivity": 5.65, "refractive_index_at_589_nm": 2.33, "refractive_index_at_589_nm_by_polarisation": {"across c": 2.37, "along c": 2.28}, "birefringence_at_long_wavelengths": 0.003, "birefringence_at_589_nm": 0.087, "abbe_number": null, "onset_of_direct_absorption_at_1_per_μm_eV": 0.91, "onset_above_band_gap_eV": 0.11, "onset_of_direct_absorption_at_10_per_μm_eV": 2.04, "direct_absorption_at_589_nm_per_μm": 9.1, "efficiency_of_an_ideal_solar_cell_0.5_μm_thick_by_direct_absorption_percent": 23.4}, "structure": {"cell": {"a": 6.308, "c": 26.771}, "sites": [["Hg", "6c", 0, 0, 0.1638], ["Cr", "6c", 0, 0, 0.333], ["Br", "18f", 0.0012, 0.3515, 0.0541]], "relaxed_in": "r²SCAN+U+rVV10 (U = 1 eV on Cr)", "starting_structure": "a calculated one from the Alexandria database"}, "ground_state": {"method": "r²SCAN+U+rVV10", "program": "dft", "energy_above_hull_meV_per_atom": 82, "magnetic_order": "ferromagnetic", "kind_of_order_is_decided_in_this_method": false}, "notes_on_the_results": {"notes": ["Every transition is moved up by 0.39 eV, which makes the least direct gap 0.91 eV, as in HSE06. The band gap in HSE06 is 0.80 eV, and without phonons nothing is absorbed between the two.", "The transition across r²SCAN+U+rVV10's least direct gap, at the zone-boundary point k = (0, 0, 1.5), is weak: its Kane energy 2|p|²/m is 0.51 eV, as a mean over polarisations (0.76 across c and 0.00 along c). That is summed over the 2 transitions within about 0.03 eV of the lowest. The first transition at that point whose mean Kane energy is 1 eV or more lies 2.08 eV higher.", "Some polarisation reaches 1 per μm at 0.91 eV, and at 1.07 eV all of them do, a spread of 0.16 eV. By axis, it is first reached at 0.91 eV across c and 1.07 eV along c.", "Up to 8 eV, the mean ε₂, smoothed by 0.1 eV, has peaks of 1.9 at 2.0 eV, 7.8 at 4.6 eV and 4.4 at 6.5 eV.", "Light of 589 nm lies above the direct gap, so the index there is the real part of a complex one, which we haven't tested and which can change fast with the wavelength. The mean index doesn't rise from 656 nm to 486, where it is 2.53 and 2.45, so it has no Abbe number.", "Sunlight (AM1.5G) offers 54.3 mA/cm² above the band gap of 0.80 eV, of which a film 500 nm thick on a mirror, with no reflection at its front, absorbs 49.2 by direct transitions. With only the radiative loss of a perfect absorber with that gap, a film's efficiency would be 23.4%.", "The remaining notes are on the crystal's structure and ground state.", "The magnetic order is undecided, since the lowest states are too close to rank with confidence.", "The gap depends on the order: in r²SCAN+U+rVV10 and on the same k-points, another state, with opposed spins and no net moment, has a gap that is 0.05 eV wider."]}, "run_times": {"this_property": ["HSE06 single point with band energies, 2 runs (10 atoms, 25 k-points, bands at 4 k-points, spin-polarised): 38 to 48 s each on 16 vCPUs (Intel Xeon).", "PBEsol+U single point, 6 runs (10 atoms, 16 k-points, spin-polarised): 5 to 28 s each on 4 vCPUs (Intel Xeon), summing to 2.0 min.", "PBEsol+U search for the lowest filling of the orbitals (10 atoms, 16 k-points, spin-polarised, light settings): 13 s on 4 vCPUs (Intel Xeon).", "r²SCAN+U+rVV10 single point with independent-particle optics (10 atoms, 196 k-points, 122 bands, k·p interpolation between the k-points, spin-polarised): 43 s on 16 vCPUs (Intel Xeon).", "r²SCAN+U+rVV10 single point with independent-particle optics (10 atoms, 196 k-points, 1 k-point for the optics, 27 empty bands, spin-polarised): 40 s on 16 vCPUs (Intel Xeon).", "Together these used 54 vCPU-minutes."]}}